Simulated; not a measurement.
{"formula": "La6Co13Sn", "space_group": "I4/mcm", "property": "surface energy and work function", "of": {"face": "(1 0 3)", "terminations": ["Co, with Co at 0.28 Å, Co at 0.36 Å, Co at 0.45 Å, Co at 0.72 Å, La at 0.97 Å, Co at 1.10 Å, 2 Co at 1.22 Å, La at 1.44 Å, LaCo at 1.54 Å, Sn at 1.78 Å, LaCo at 2.01 Å, La at 2.11 Å, 2 Co at 2.34 Å, Co at 2.45 Å, La at 2.58 Å, Co at 2.83 Å, Co at 3.10 Å, Co at 3.19 Å, Co at 3.28 Å, Co at 3.55 Å, La at 3.80 Å and Co at 3.93 Å beneath it as cut", "La, with Co at 0.13 Å, 2 Co at 0.24 Å, La at 0.47 Å, LaCo at 0.57 Å, Sn at 0.80 Å, LaCo at 1.04 Å, La at 1.14 Å and 3 Co at 1.40 Å beneath it as cut"]}, "method": {"name": "r²SCAN on a slab", "program": "dft", "known_error": "In our r²SCAN tests on four faces of Fe and Ni, work functions were 0.25 to 1.0 eV too low, and Fe's mean surface energy matched measurement; other magnets' are untested."}, "notes": ["The surface stress is rough: in our test on one face of a metal, it went from 0.8 to 1.9 N/m with the mesh and the thickness.", "The moments are sizes, for each element's outermost atoms, however deep those lie. Each is within a sphere whose radius is about 0.4 of its atom's shortest bond, so a change in that bond at the face changes the value by that alone.", "The cut breaks 17.1 Co–Co (2.36 to 2.64 Å), 15.6 La–Co (3.04 to 3.50 Å), 5.9 La–La (3.53 to 3.84 Å) and 4.5 La–Sn (3.40 to 3.55 Å) bonds per nm², for the two new faces together.", "The slab's two sides differ, so its energy and stress are their means, and any pair of numbers is in the order of the terminations.", "The slab is bare and stoichiometric. A learned potential (PET-OMat) chose its cut and starting positions, from which r²SCAN relaxed it, with its middle held. A reconstruction may have been missed, and no other thickness was tried.", "The values leave out spin–orbit coupling.", "The remaining notes are on the crystal's structure and ground state.", "r²SCAN puts the magnetic metals Cr, Fe and Co too low in energy beside many of their compounds, so one that has been made can seem unstable, most of all where that element is among its competing phases.", "r²SCAN can give a metal moments that are too large, or that the real one lacks, and can choose the wrong order."], "caution": "Some of these results are doubtful; see the notes after them.", "structure": {"cell": {"a": 7.942, "c": 24.147}, "sites": [["La", "8f", 0, 0, 0.1031], ["La", "16l", 0.1572, 0.6572, 0.1831], ["Co", "4d", 0, 0.5, 0], ["Co", "16k", 0.0641, 0.2094, 0], ["Co", "16l", 0.1122, 0.6122, 0.4143], ["Co", "16l", 0.1792, 0.6792, 0.0546], ["Sn", "4a", 0, 0, 0.25]], "relaxed_in": "r²SCAN", "starting_structure": "a calculated one from the Materials Project", "slab": {"atoms": 80, "thickness_A": 11.3, "surface_cell": {"a": 7.94, "b": 17.42, "gamma": 103.2}}}, "values": {"mean_surface_energy_J_per_m2": 1.38, "work_function_eV": [3.35, 2.93], "mean_tensile_surface_stress_averaged_over_directions_N_per_m": 1.2, "outer_atoms_move_out_from_slab_middle_A": [{"Co": -0.26}, {"La": -0.11}], "moment_within_spheres_of_topmost_atoms_μB": [{"Co": 2.01}, {"Co": 1.99}], "their_moment_within_spheres_in_the_crystal_μB": [{"Co": 1.84}, {"Co": 1.9}]}, "ground_state": {"method": "r²SCAN", "program": "dft", "energy_above_hull_meV_per_atom": 11, "magnetic_order": "ferromagnetic"}, "notes_on_the_results": {"notes": ["Relaxing forms new La–Co bonds of 2.13 Å in place of severed ones.", "It moves La atoms by up to 1.5 Å, so the values are of a face that has rearranged, and may no longer end as it was cut.", "The slab was started in the crystal's magnetic order, and no other was tried at the face. Some Co atoms near a face lost over 1.5 μB. That may be real, but the run may also have settled in a higher state, which would make its values false.", "Another cut of this face gives 1.4 J/m², as the mean of its two sides."]}, "run_times": {"this_property": ["The learned potential PET-OMat, first guess at the structure, which DFT may not use (40 atoms): 9 s on 4 vCPUs (AMD EPYC).", "The learned potential PET-OMat, screening and relaxations of candidate slabs, 3 runs (at most 96 atoms): from 1.8 min (1 face) to 3.7 min (4 faces) on 16 vCPUs (AMD EPYC), summing to 7.8 min.", "r²SCAN relaxation in a fixed cell, 2 runs (40 atoms, 25 k-points, spin-polarised, cell with vacuum, 5 steps): 2.0 to 2.2 min each on 16 vCPUs (AMD EPYC).", "r²SCAN relaxation in a fixed cell, 4 runs (80 atoms, 15 k-points, spin-polarised, cell with vacuum): from 18 min (11 steps) to 42 min (15 steps) on 32 vCPUs, summing to 2.1 h.", "r²SCAN single point, 5 runs (40 atoms, spin-polarised): from 1.8 min (49 k-points, cell with vacuum) to 8.4 min (315 k-points) on 16 vCPUs, summing to 26 min.", "r²SCAN single point, 4 runs (80 atoms, spin-polarised, cell with vacuum): from 12 min (35 k-points) to 21 min (28 k-points) on 32 vCPUs (AMD EPYC), summing to 59 min.", "Together these used 108 vCPU-hours.", "These runs were for 6 cuts of its faces together."]}}